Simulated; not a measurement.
{"series": "Core levels after adsorption of H2O2 on hydroxylated crystalline oxides", "what_changes": "the oxide", "about": "These values are gathered from the members' own records, and the series may have further members that aren't given here. A pair of members is compared in the methods that have both. The methods disagree on it if two put it in opposite orders, each by more than any stated margin, and it's otherwise too close to tell if one is within that margin. Signs are counted likewise. A percentage is null where the mean size is within the margin. Agreement between methods doesn't show that they're right.", "quantities": [{"quantity": "O 1s binding energy from the clean face's vacuum level, in eV", "methods_and_checks": ["Plane-wave PAW DFT in VASP 6.6.1, as the difference of total energies with and without a core hole, corrected on a surface for the hole's periodic images. Each functional takes the same structure, which r²SCAN+rVV10 in our DFT code relaxed, mostly from a learned potential's proposal. Each element's binding energies are tied to one measured line, so the functionals' agreement on their size shows little, and it's their changes between members that test them. The runs have a frozen core, and on our test molecules r²SCAN's 2p shifts of Al, Si, P and S were on average 6 to 7% larger than all-electron PySCF's, by up to 0.6 eV, and some metals' were off by as large a share or more. A small shift whose initial- and final-state parts nearly cancel can be off by a larger one. A member with unlike atoms of an element gives the sort that its note names. Unless the quantity names an element, that atom can be of another element from one member to the next, as the one that binds comes first. Outside metals each face has its own zero, its vacuum level, so a change of binding energy between faces includes that of their potentials, and spectra wouldn't show it as it stands. Members can differ in their site and coverage, and their own records have the known errors."], "members": [{"member": "hydroxylated α-Al₂O₃(0001), with 15.3 bridging OH per nm²", "note": "1s of O in H2O2 (which has no bond to the surface), bonded to H and O; the mean of 1 at 538.21 and 1 at 539.06 in r²SCAN; its own record has a doubt. At least one line's energy was slow to settle, probably as electrons drifted into a level that the hole pulls down, so every functional's value may include some or all of that transfer. At least one line's values, but for PBEsol's, are from a second start, which stops sooner, with less transfer of electrons, and where a transfer is real the first may be the better.", "HSE06": 538.66, "PBEsol": 538.62}, {"member": "α-cristobalite SiO₂(101) with 4.9 single silanols per nm²", "note": "1s of O in H2O2 (which has no bond to the surface), bonded to H and O; the mean of 1 at 540.28 and 1 at 540.87 in r²SCAN; its own record has a doubt; its sort is unchecked against measurements. At least one line's energy was slow to settle, probably as electrons drifted into a level that the hole pulls down, so every functional's value may include some or all of that transfer.", "HSE06": 540.7, "PBEsol": 540.65}, {"member": "hydroxylated anatase TiO₂(001), with 4.7 terminal OH per nm²", "note": "1s of O in H2O2 (which has no bond to the surface), bonded to H and O; its own record has a doubt. Its energy was slow to settle, probably as electrons drifted into a level that the hole pulls down, so every functional's value may include some or all of that transfer.", "r²SCAN": 539.15, "HSE06": 539.21, "PBEsol": 539.21}, {"member": "hydroxylated wurtzite ZnO(0001), with 5.6 bridging OH per nm²", "note": "1s of O in H2O2, bonded to H and O, and to Zn of the surface; its own record has a doubt. Its energy was slow to settle, probably as electrons drifted into a level that the hole pulls down, so every functional's value may include some or all of that transfer.", "r²SCAN": 535.81, "HSE06": 535.9, "PBEsol": 535.87}, {"member": "hydroxylated monoclinic ZrO₂(-111), with 4.5 bridging OH per nm²", "note": "1s of O in H2O2, bonded to H and O, and to Zr of the surface; its own record has a doubt; its sort is unchecked against measurements. Its energy was slow to settle, probably as electrons drifted into a level that the hole pulls down, so every functional's value may include some or all of that transfer.", "r²SCAN": 538.0, "HSE06": 538.09, "PBEsol": 538.04}, {"member": "hydroxylated monoclinic HfO₂(-111), with 2.3 terminal OH and 2.3 bridging OH per nm²", "note": "1s of O in H2O2, bonded to H and O, and to Hf of the surface; its own record has a doubt; its sort is unchecked against measurements. Its energy was slow to settle, probably as electrons drifted into a level that the hole pulls down, so every functional's value may include some or all of that transfer.", "r²SCAN": 538.74, "HSE06": 538.83, "PBEsol": 538.73}]}, {"quantity": "shift from free H2O2's O bonded to H and O, in eV", "methods_and_checks": ["Plane-wave PAW DFT in VASP 6.6.1, as the difference of total energies with and without a core hole, corrected on a surface for the hole's periodic images. Each functional takes the same structure, which r²SCAN+rVV10 in our DFT code relaxed, mostly from a learned potential's proposal. Each element's binding energies are tied to one measured line, so the functionals' agreement on their size shows little, and it's their changes between members that test them. The runs have a frozen core, and on our test molecules r²SCAN's 2p shifts of Al, Si, P and S were on average 6 to 7% larger than all-electron PySCF's, by up to 0.6 eV, and some metals' were off by as large a share or more. A small shift whose initial- and final-state parts nearly cancel can be off by a larger one. A member with unlike atoms of an element gives the sort that its note names. Unless the quantity names an element, that atom can be of another element from one member to the next, as the one that binds comes first. Outside metals each face has its own zero, its vacuum level, so a change of binding energy between faces includes that of their potentials, and spectra wouldn't show it as it stands. Members can differ in their site and coverage, and their own records have the known errors."], "members": [{"member": "hydroxylated α-Al₂O₃(0001), with 15.3 bridging OH per nm²", "note": "1s of O in H2O2 (which has no bond to the surface), bonded to H and O; the mean of 1 at -2.67 and 1 at -1.81 in r²SCAN; counted from free H2O2's O bonded to H and O; its own record has a doubt. At least one line's energy was slow to settle, probably as electrons drifted into a level that the hole pulls down, so every functional's value may include some or all of that transfer. At least one line's values, but for PBEsol's, are from a second start, which stops sooner, with less transfer of electrons, and where a transfer is real the first may be the better.", "HSE06": -2.23, "PBEsol": -2.35}, {"member": "α-cristobalite SiO₂(101) with 4.9 single silanols per nm²", "note": "1s of O in H2O2 (which has no bond to the surface), bonded to H and O; the mean of 1 at -0.59 and 1 at -0.00 in r²SCAN; counted from free H2O2's O bonded to H and O; its own record has a doubt; its sort is unchecked against measurements. At least one line's energy was slow to settle, probably as electrons drifted into a level that the hole pulls down, so every functional's value may include some or all of that transfer.", "HSE06": -0.19, "PBEsol": -0.32}, {"member": "hydroxylated anatase TiO₂(001), with 4.7 terminal OH per nm²", "note": "1s of O in H2O2 (which has no bond to the surface), bonded to H and O; counted from free H2O2's O bonded to H and O; its own record has a doubt. Its energy was slow to settle, probably as electrons drifted into a level that the hole pulls down, so every functional's value may include some or all of that transfer.", "r²SCAN": -1.73, "HSE06": -1.68, "PBEsol": -1.76}, {"member": "hydroxylated wurtzite ZnO(0001), with 5.6 bridging OH per nm²", "note": "1s of O in H2O2, bonded to H and O, and to Zn of the surface; counted from free H2O2's O bonded to H and O; its own record has a doubt. Its energy was slow to settle, probably as electrons drifted into a level that the hole pulls down, so every functional's value may include some or all of that transfer.", "r²SCAN": -5.07, "HSE06": -5.0, "PBEsol": -5.1}, {"member": "hydroxylated monoclinic ZrO₂(-111), with 4.5 bridging OH per nm²", "note": "1s of O in H2O2, bonded to H and O, and to Zr of the surface; counted from free H2O2's O bonded to H and O; its own record has a doubt; its sort is unchecked against measurements. Its energy was slow to settle, probably as electrons drifted into a level that the hole pulls down, so every functional's value may include some or all of that transfer.", "r²SCAN": -2.88, "HSE06": -2.81, "PBEsol": -2.93}, {"member": "hydroxylated monoclinic HfO₂(-111), with 2.3 terminal OH and 2.3 bridging OH per nm²", "note": "1s of O in H2O2, bonded to H and O, and to Hf of the surface; counted from free H2O2's O bonded to H and O; its own record has a doubt; its sort is unchecked against measurements. Its energy was slow to settle, probably as electrons drifted into a level that the hole pulls down, so every functional's value may include some or all of that transfer.", "r²SCAN": -2.14, "HSE06": -2.06}]}, {"quantity": "shift from the substrate's own line, of a surface atom that the species has changed, in eV", "methods_and_checks": ["Plane-wave PAW DFT in VASP 6.6.1, as the difference of total energies with and without a core hole, corrected on a surface for the hole's periodic images. Each functional takes the same structure, which r²SCAN+rVV10 in our DFT code relaxed, mostly from a learned potential's proposal. Each element's binding energies are tied to one measured line, so the functionals' agreement on their size shows little, and it's their changes between members that test them. The runs have a frozen core, and on our test molecules r²SCAN's 2p shifts of Al, Si, P and S were on average 6 to 7% larger than all-electron PySCF's, by up to 0.6 eV, and some metals' were off by as large a share or more. A small shift whose initial- and final-state parts nearly cancel can be off by a larger one. A member with unlike atoms of an element gives the sort that its note names. Unless the quantity names an element, that atom can be of another element from one member to the next, as the one that binds comes first. Outside metals each face has its own zero, its vacuum level, so a change of binding energy between faces includes that of their potentials, and spectra wouldn't show it as it stands. Members can differ in their site and coverage, and their own records have the known errors."], "members": [{"member": "hydroxylated wurtzite ZnO(0001), with 5.6 bridging OH per nm²", "note": "2p3/2 of surface Zn bonded to 3 O, and to O of the species; its own record has a doubt. Its polar slab has a field that, by a PBEsol test of one ending, lowers the top's lines against the substrate's own by roughly 0.2 eV, which can be most of a shift.", "r²SCAN": 0.13, "HSE06": 0.19, "PBEsol": 0.06}, {"member": "hydroxylated monoclinic ZrO₂(-111), with 4.5 bridging OH per nm²", "note": "3d5/2 of surface Zr bonded to 6 O, and to O of the species; its sort is unchecked against measurements", "r²SCAN": 0.32, "HSE06": 0.36, "PBEsol": 0.29}, {"member": "hydroxylated monoclinic HfO₂(-111), with 2.3 terminal OH and 2.3 bridging OH per nm²", "note": "4f7/2 of surface Hf bonded to 6 O, and to O of the species; its sort is unchecked against measurements", "r²SCAN": 0.11, "HSE06": 0.13, "PBEsol": 0.1}], "agreement": {"margin": 0.1, "all methods": {"on_each_member's_sign": {"agree": 1, "disagree": 0, "too_close_to_tell": 2}, "on_each_pair's_order": {"agree": 2, "disagree": 0, "too_close_to_tell": 1}}, "HSE06 against r²SCAN": {"on_each_member's_sign": {"agree": 3, "disagree": 0}, "on_each_pair's_order": {"agree": 2, "disagree": 0, "too_close_to_tell": 1}, "mean_difference": 0.04, "mean_absolute_difference_as_percent_of_the_mean_size": 21.4, "mean_absolute_difference_in_changes_between_members_as_percent_of_their_mean_size": 19.0}, "PBEsol against r²SCAN": {"on_each_member's_sign": {"agree": 1, "disagree": 0, "too_close_to_tell": 2}, "on_each_pair's_order": {"agree": 2, "disagree": 0, "too_close_to_tell": 1}, "mean_difference": -0.0367, "mean_absolute_difference_as_percent_of_the_mean_size": 19.6, "mean_absolute_difference_in_changes_between_members_as_percent_of_their_mean_size": 28.6}}}]}